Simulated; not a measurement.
{"formula": "BiVO4", "space_group": "Pbcn", "property": "point defect", "of": {"defect": "V on Bi's site"}, "method": {"name": "DD-RSH-CAM supercell at one k-point, with the atoms held where r²SCAN left them after a search in PBEsol, and corrected for its size", "program": "VASP 6.6.1, with our DFT code for the band gap and the permittivities, and pydefect 0.10.1 for the correction", "known_error": "This sort of defect wasn't checked systematically, but donors' levels deeper than 0.1 eV were 0.4 eV from measured ones on average, and anion vacancies' 0.2 eV."}, "notes": ["VASP then ran DD-RSH-CAM on six of the defect's structures and on the perfect cell, with the atoms held. Those are the states that were stable in r²SCAN or might become so, with any other spin that lay lowest in PBEsol but that neither of the two could hold, and the hybrid hasn't tested any other charge. The valence-band top is the perfect cell's highest level, moved by r²SCAN's step from its k-point to the true top, and the gap of 4.5 eV is DD-RSH-CAM's by our DFT code. These values leave out spin–orbit coupling, which narrows the ground state's gap by 0.16 eV. DD-RSH-CAM's share of exact exchange falls from 100% at short range to 18% at long range, which is the inverse of the crystal's electronic permittivity, and is half way between at 0.4 Å. Where a band edge is made of d levels whose shell isn't full, DD-RSH-CAM's gap can be far too wide: by 1 to 3 eV in the monoxides from MnO to NiO (Liu et al., 2020, J. Phys.: Condens. Matter 32, 015502). In our tests it is 0.7 eV too wide in TiO₂, whose shell is empty, and in LiCoO₂, whose cobalt has no moment, it is 6.5 eV where HSE06 gives 4.2.", "Where V has a partly filled d or f shell, its levels are less sure, since its structures and spins come from semilocal functionals, and a hybrid too can misplace such a shell.", "Only the nearest neighbours are listed, so longer bonds may be left out.", "The remaining notes are on the crystal's structure and ground state.", "A real form can lie above another if it is made at high pressure or temperature. DFT can also misrank two forms, as r²SCAN puts rutile above anatase, and hcp Co above bcc.", "With spin–orbit coupling a gap in r²SCAN is usually too narrow, so it needn't be nearer the real one than the gap without."], "caution": "Some of these results are doubtful; see the notes after them.", "values": {"host_band_gap_eV": 4.51, "stable_charges": [2, 1, 0, -1, -2], "transition_levels": [{"charges": "+2/+1", "above_valence_band_eV": 0.58, "below_conduction_band_eV": 3.93}, {"charges": "+1/0", "above_valence_band_eV": 1.92, "below_conduction_band_eV": 2.58}, {"charges": "0/-1", "above_valence_band_eV": 3.62, "below_conduction_band_eV": 0.89}, {"charges": "-1/-2", "above_valence_band_eV": 3.77, "below_conduction_band_eV": 0.74}]}, "structure": {"cell": {"a": 5.023, "b": 11.979, "c": 5.307}, "sites": [["Bi", "4c", 0, 0.1148, 0.25], ["V", "4c", 0, 0.3935, 0.25], ["O", "8d", 0.1467, 0.3076, 0.0436], ["O", "8d", 0.2442, 0.0343, 0.9154]], "relaxed_in": "r²SCAN", "starting_structure": "a measured one from the Crystallography Open Database"}, "ground_state": {"method": "r²SCAN", "program": "our DFT code", "energy_above_hull_meV_per_atom": 8, "magnetic_order": "none"}, "notes_on_the_results": {"notes": ["Charges from +2 to −2 were calculated, in a supercell of 96 atoms whose images lie 10.6 Å apart. There, at one mean-value k-point, away from Γ, VASP relaxed 29 defect structures with PBEsol, and then, with r²SCAN, the best at each charge that the defect held. A relaxation stops, often at its first step in the second functional, once it is predicted to gain under 4 meV more in the first or 8 meV in the second, and that gain is counted. One that runs out of steps may have up to 50 meV left. The size correction (after Kumagai and Oba) uses a static permittivity taken as 34 to 189 by axis. In our DFT code's perturbation theory with r²SCAN a polar vibration is too near zero in frequency to fix the permittivity, and that vibration is taken as real and very soft.", "As the Fermi level rises through the gap, the defect's charge goes from +2 to +1, then 0, then −1, then −2. (+2/+1) lies 0.58 eV above the valence-band top and 3.93 eV below the conduction-band bottom. (+1/0) lies 1.92 eV above the valence-band top and 2.58 eV below the conduction-band bottom. (0/−1) lies 3.62 eV above the valence-band top and 0.89 eV below the conduction-band bottom. (−1/−2) lies 3.77 eV above the valence-band top and 0.74 eV below the conduction-band bottom.", "Counting from the valence-band top, the study from r²SCAN's energies, in HSE06's gap of 3.7 eV, has (+2/+1) at 1.63 eV; (+1/0) at 2.28 eV; (0/−1) at 2.80 eV. That puts (+2/+1) 2.10 eV, (+1/0) 1.45 eV and (0/−1) 0.93 eV below HSE06's conduction-band bottom.", "At a charge of +2, it has 6 O at 1.73 to 2.24 Å, where Bi had 8 O at 2.34 to 2.66 Å (of which 2 O are now 3.30 to 3.46 Å away), and lies 0.6 Å off the site, and one O atom has moved 1.4 Å towards the defect's site. At a charge of +1, with one unpaired electron and 88% of the atoms' spin on one V, it has 5 O at 1.75 to 2.04 Å, where Bi had 8 O at 2.34 to 2.66 Å (of which 3 O are now 3.00 to 3.70 Å away), and lies 0.6 Å off the site, and one O atom has moved 1.5 Å towards the defect's site. At a charge of 0, with two unpaired electrons and 94% of the atoms' spin on one V, it has 5 O at 1.95 to 2.03 Å, where Bi had 8 O at 2.34 to 2.66 Å (of which 3 O are now 3.11 to 3.30 Å away), and lies 0.6 Å off the site. At a charge of −1, with three unpaired electrons and 87% of the atoms' spin on one V, it has 5 O at 2.01 to 2.15 Å, where Bi had 8 O at 2.34 to 2.66 Å (of which 3 O are now 3.00 to 3.21 Å away), and lies 0.6 Å off the site. At a charge of −2, with four unpaired electrons and 55% of the atoms' spin on one V, it has 6 O at 2.00 to 2.10 Å, where Bi had 8 O at 2.34 to 2.66 Å (of which 2 O are now 3.35 Å away), and lies 0.6 Å off the site, and 2 O atoms have moved 0.7 Å towards the defect's site.", "At a charge of −2, DD-RSH-CAM leaves a force of 3.5 eV/Å, net of any in the perfect cell, on an atom, so that state might gain up to some tenths of an eV by relaxing.", "The charge −1 is stable by only 0.07 eV, which is within this method's error, so it may not be stable at all. In the study in r²SCAN, the last electron at a charge of −2 is bound hardly more deeply, if at all, than one that traps itself in the perfect crystal, which gains 0.60 eV with its self-interaction avoided. So it may belong or pass to the host, and that charge may not be stable.", "The remaining notes are on the crystal's structure and ground state.", "The crystal lies 8 meV per atom above another structure of this formula, one from the Materials Project in space group I4_1/a.", "Without spin–orbit coupling, a wide gap in r²SCAN of an oxide of Bi is typically within about 10% of the measured edge of absorption."]}, "run_times": {"this_property": ["Our DFT code, r²SCAN DFPT permittivity and Born charges with their ground state (24 atoms, 48 k-points, further k-points of its own for the field's response): 24 s on 16 vCPUs (AMD EPYC).", "Our DFT code, RPA@r²SCAN dielectric matrix at one q-point with its ground state (24 atoms, 4 k-points, 1,332 empty bands, 150 eV screening cutoff): 63 s on 16 vCPUs (AMD EPYC).", "Our DFT code, DD-RSH-CAM single point (24 atoms, 36 k-points): 2.3 min on 16 vCPUs (AMD EPYC).", "Our DFT code, DD-RSH-CAM's screened stand-in single point with band energies (24 atoms, 36 k-points, bands at 6 k-points): 5.9 min on 16 vCPUs (Intel Xeon).", "Our DFT code, r²SCAN single point (24 atoms, 32 k-points): 13 s on 4 vCPUs (Intel Xeon 6975P-C).", "Our DFT code, HSE06 single point with band energies (24 atoms, 36 k-points, bands at 6 k-points): 3.5 min on 16 vCPUs (AMD EPYC).", "Our DFT code, r²SCAN single point with band energies (24 atoms, 64 k-points, bands at 4 k-points): 14 s on 4 vCPUs (AMD EPYC 9R45).", "Our DFT code, r²SCAN DFPT Γ-point phonons, permittivity and Born charges with their ground state (24 atoms, 48 k-points, further k-points of its own for the field's response): 6.5 min on 16 vCPUs (Intel Xeon).", "Our DFT code, r²SCAN DFPT Γ-point phonons with their ground state (24 atoms, 192 k-points): 4.4 min on 16 vCPUs (Intel Xeon).", "pydefect, finite-size charge corrections, 32 runs: 2 to 3 s each on 4 vCPUs, summing to 78 s.", "Its runs, timed or not, include those on the perfect crystal, and the semilocal search for the defect's structures."]}}